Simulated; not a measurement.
{"material": "Ba on ZnO(0001)", "family": "contacts to zinc oxide and gallium oxide", "design": {"semiconductor": "ZnO", "face": "(0001)", "contact": "Ba"}, "name": "Ba on ZnO(0001)", "semiconductor": "ZnO", "semiconductor_face": "(0001)", "contact": "Ba", "contact_structure": "bcc", "contact_space_group": "Im-3m", "spin": "none, so any magnetic order is left out", "terminating_element": null, "segregated_element": null, "method": "Periodic cells of alternating semiconductor and contact, each with two interfaces and its own orientation of the contact, which takes the strain. The learned potential PET-MAD chose each cell's endings and arrangement. Our DFT code then relaxed all but the semiconductor's middle in r²SCAN (PAW, 480 eV). A barrier joins r²SCAN's Fermi level to the bulk's HSE06 band edges through the electrostatic potential in that middle, with spin–orbit coupling in the valence edge. It is the named face's, and the interface energy is the mean of that face's and the opposite one's. The interface energy is against the bulk semiconductor and the strained contact, whose strain energy is the learned potential's, at the chemical potentials given, which are in the middle of any range that is left free, and against the pure element for any added atoms. That with no reservoir has each cell at the potentials that favour it least, of those that the two crystals allow. A relaxation has settled once its forces are under 0.12 eV/Å and the next step promises under 0.03 eV, or once they are under 0.35 eV/Å and two steps have gained under 0.03 eV.", "check_against_measurements": {"summary": "This method failed its comparison with measurements on such contacts. Against published electron barriers of 28 contacts on ZnO and β-Ga₂O₃, it was 0.57 eV off (root mean square), and 0.28 eV too low on average. The difference between two contacts was 0.75 eV off, which is worse than the 0.25 eV of predicting none, as it makes barriers vary with the metal far more than measured ones do. Compounds and interface energies are unchecked. That comparison came before the search was made to favour stoichiometric faces, and a rerun of most of its cases was still worse than predicting none. The calculated gaps of ZnO and β-Ga₂O₃ are only 2.50 and 4.19 eV, against a measured 3.35 (as quoted in Allen's thesis, University of Canterbury, 2008) and 4.88 (as quoted by Mock et al., Physical Review B 96, 245205, 2017), so hole barriers are probably too low. So these values are this method's, and aren't known to be a real contact's.", "properties": {}}, "notes": ["on this polar face the barrier is rough, as the potential's slope in the semiconductor's middle is followed in a straight line to the face", "every interface is clean and at 0 K; the search lets the outer 3 to 4 Å of each crystal mix, which for a reactive metal can take up most or all of the contact, as that may be only 11 Å thick", "the search is short and can miss the lowest arrangement, and the barriers have no image lowering or band bending", "the k-mesh is shifted to leave out the zone's centre, so states at a band's very edge aren't sampled; a negative barrier means that the Fermi level lies in the band, and its size is rough", "VASP supplied the band edges' small steps from the k-mesh to the true extrema, and the spin–orbit shift", "in choosing the cells, any more or less O than a stoichiometric face has was priced at whichever end of the semiconductor's range of chemical potentials favours it least", "the search could add or remove outer atoms, so the element that meets the contact needn't be the one that usually ends this face"], "caution": "Some of these results are doubtful; see the notes after them.", "electron_barrier_eV": -1.21, "hole_barrier_eV": 3.71, "hse06_band_gap_eV": 2.5, "interface_energy_J_per_m2": -3.01, "interface_energy_with_no_reservoir_J_per_m2": -1.98, "values_are": "means over the cells", "cells_without_a_result": 0, "barrier_standard_error_eV": 0.27, "barrier_standard_error_is": "from the 0.27 eV by which such a contact's cells usually scatter", "chemical_potentials_against_the_elements_eV": {"Zn": -1.64, "O": -1.64, "Ba": 0.0}, "cells": [{"contact_face": "(211)", "contact_strains_percent": [3.6, -2.4], "area_angstrom2": 63.6, "formula": "Ba16O61Zn56", "electron_barrier_eV": -1.21, "hole_barrier_eV": 3.71, "interface_energy_J_per_m2": -3.01, "rough_electron_barrier_at_the_opposite_face_eV": 0.11, "depth_of_the_deepest_atom_whose_bonding_differs_from_the_bulks_angstrom": 5.3, "k_mesh": [4, 4, 1], "largest_force_eV_per_angstrom": 0.062, "relaxation_settled": true, "thickest_mixed_layer_angstrom": 4.8, "contact_atoms": 16, "contact_atoms_over_3.6_angstrom_from_the_semiconductors": 0, "structure_from_the_learned_potential": {"lattice_angstrom": [[-1.619, 8.415, 0.0], [-6.478, -5.61, 0.0], [1.082, 6.283, 33.459]], "species": ["O", "Ba", "O", "O", "O", "O", "Ba", "Ba", "Ba", "Ba", "O", "O", "Zn", "Zn", "Zn", "Zn", "Zn", "Zn", "Zn", "O", "O", "O", "O", "O", "O", "O", "Zn", "Zn", "Zn", "Zn", "Zn", "Zn", "Zn", "O", "O", "O", "O", "O", "O", "O", "Zn", "Zn", "Zn", "Zn", "Zn", "Zn", "Zn", "O", "O", "O", "O", "O", "O", "O", "Zn", "Zn", "Zn", "Zn", "Zn", "Zn", "Zn", "O", "O", "O", "O", "O", "O", "O", "Zn", "Zn", "Zn", "Zn", "Zn", "Zn", "Zn", "O", "O", "O", "O", "O", "O", "O", "Zn", "Zn", "Zn", "Zn", "Zn", "Zn", "Zn", "O", "O", "O", "O", "O", "O", "O", "Zn", "Zn", "Zn", "Zn", "Zn", "Zn", "Zn", "Zn", "Zn", "Zn", "Zn", "Zn", "O", "O", "O", "O", "O", "O", "Zn", "Zn", "O", "Ba", "Ba", "O", "Ba", "Ba", "O", "O", "O", "O", "Ba", "Ba", "Ba", "Ba", "Ba", "Ba", "Ba"], "cartesian_positions_angstrom": [[-2.847, 1.252, -16.941], [-4.4, 3.17, -15.562], [-5.438, 0.923, -14.605], [-2.075, 3.909, -14.516], [-1.29, -0.445, -14.344], [-4.314, -3.36, -13.897], [-3.576, 5.473, -12.78], [-5.944, -1.298, -12.74], [-6.714, 2.922, -12.496], [-2.642, 1.158, -12.106], [-0.594, 0.474, -10.996], [-5.001, 0.524, -11.136], [-2.918, 7.209, -10.075], [-1.602, 4.425, -10.146], [-4.193, -1.019, -10.073], [-5.3, 4.984, -10.067], [-6.432, -3.408, -10.102], [-3.69, 3.116, -9.837], [-6.684, 0.849, -10.063], [-6.481, 1.764, -8.292], [-4.791, -0.896, -8.183], [-3.307, 1.967, -8.261], [-6.472, -3.733, -8.132], [-1.57, -0.92, -8.131], [-1.637, 4.625, -8.1], [-4.896, 4.674, -8.096], [-1.642, 2.753, -7.482], [-8.027, 2.797, -7.553], [-3.181, 0.094, -7.559], [-4.981, 2.761, -7.477], [-4.885, -2.754, -7.461], [-3.245, 5.611, -7.491], [-6.465, -0.078, -7.482], [-4.862, -2.79, -5.518], [-6.47, -0.012, -5.539], [-3.225, 0.024, -5.59], [-4.883, 2.796, -5.541], [0.017, -0.0, -5.579], [-1.627, 2.789, -5.528], [-3.24, 5.614, -5.528], [-6.477, -3.752, -4.896], [-1.624, 4.664, -4.898], [-4.828, -0.917, -4.896], [-6.498, 1.852, -4.886], [-1.612, -0.921, -4.912], [-3.253, 1.872, -4.892], [-4.86, 4.675, -4.897], [-6.478, -3.74, -2.929], [-1.619, 4.675, -2.929], [-4.858, -0.935, -2.929], [-6.478, 1.87, -2.929], [-1.619, -0.935, -2.929], [-3.239, 1.87, -2.929], [-4.858, 4.675, -2.929], [-4.858, -2.805, -2.296], [-6.478, 0.0, -2.296], [-3.239, 0.0, -2.296], [-4.858, 2.805, -2.296], [0.0, 0.0, -2.296], [-1.619, 2.805, -2.296], [-3.239, 5.61, -2.296], [-4.858, -2.805, -0.316], [-6.478, 0.0, -0.316], [-3.239, 0.0, -0.316], [-4.858, 2.805, -0.316], [0.0, 0.0, -0.316], [-1.619, 2.805, -0.316], [-3.239, 5.61, -0.316], [-6.478, -3.74, 0.316], [-1.619, 4.675, 0.316], [-4.858, -0.935, 0.316], [-6.478, 1.87, 0.316], [-1.619, -0.935, 0.316], [-3.239, 1.87, 0.316], [-4.858, 4.675, 0.316], [-6.478, -3.74, 2.296], [-1.619, 4.675, 2.296], [-4.858, -0.935, 2.296], [-6.478, 1.87, 2.296], [-1.619, -0.935, 2.296], [-3.239, 1.87, 2.296], [-4.858, 4.675, 2.296], [-4.858, -2.805, 2.929], [-6.478, 0.0, 2.929], [-3.239, 0.0, 2.929], [-4.858, 2.805, 2.929], [0.0, 0.0, 2.929], [-1.619, 2.805, 2.929], [-3.239, 5.61, 2.929], [-4.87, -2.768, 4.925], [-6.427, -0.026, 4.928], [-3.285, -0.027, 4.912], [-4.86, 2.801, 4.982], [-0.024, -0.022, 4.938], [-1.63, 2.814, 4.989], [-3.22, 5.637, 4.951], [-6.436, -3.743, 5.468], [-1.57, 4.716, 5.478], [-4.86, -0.952, 5.696], [-6.491, 1.819, 5.472], [-1.689, -0.887, 5.56], [-3.241, 1.806, 5.491], [-4.888, 4.712, 5.444], [-4.825, 2.829, 7.603], [-0.243, -0.226, 7.6], [-4.914, -2.951, 8.463], [-2.968, -0.241, 8.146], [-1.624, 2.881, 7.593], [-4.786, -0.908, 7.67], [-6.517, 1.896, 7.548], [-6.591, -3.901, 7.484], [-3.207, 1.771, 7.614], [-4.735, 4.742, 7.47], [-1.581, 4.789, 7.628], [-3.203, 5.902, 7.532], [-6.365, 0.051, 8.396], [-4.005, 7.915, 9.997], [-5.682, 3.028, 10.858], [-1.359, 1.74, 10.745], [-6.43, 0.424, 10.306], [-4.679, -1.207, 11.117], [-2.427, 5.836, 10.894], [-7.159, 4.81, 12.056], [-3.212, 3.396, 11.393], [-4.89, -1.352, 15.224], [-2.43, 5.863, 13.483], [-5.633, -3.644, 14.441], [-3.185, 3.49, 13.878], [-6.665, 0.46, 14.635], [-3.912, 7.374, 14.773], [-6.669, 6.882, 17.763], [-2.521, 5.549, 17.935], [-6.159, 2.563, 17.917]]}, "structure_relaxed_in_r2scan": {"lattice_angstrom": [[-1.619, 8.415, 0.0], [-6.478, -5.61, 0.0], [0.954, 6.205, 33.829]], "species": ["O", "Ba", "O", "O", "O", "O", "Ba", "Ba", "Ba", "Ba", "O", "O", "Zn", "Zn", "Zn", "Zn", "Zn", "Zn", "Zn", "O", "O", "O", "O", "O", "O", "O", "Zn", "Zn", "Zn", "Zn", "Zn", "Zn", "Zn", "O", "O", "O", "O", "O", "O", "O", "Zn", "Zn", "Zn", "Zn", "Zn", "Zn", "Zn", "O", "O", "O", "O", "O", "O", "O", "Zn", "Zn", "Zn", "Zn", "Zn", "Zn", "Zn", "O", "O", "O", "O", "O", "O", "O", "Zn", "Zn", "Zn", "Zn", "Zn", "Zn", "Zn", "O", "O", "O", "O", "O", "O", "O", "Zn", "Zn", "Zn", "Zn", "Zn", "Zn", "Zn", "O", "O", "O", "O", "O", "O", "O", "Zn", "Zn", "Zn", "Zn", "Zn", "Zn", "Zn", "Zn", "Zn", "Zn", "Zn", "Zn", "O", "O", "O", "O", "O", "O", "Zn", "Zn", "O", "Ba", "Ba", "O", "Ba", "Ba", "O", "O", "O", "O", "Ba", "Ba", "Ba", "Ba", "Ba", "Ba", "Ba"], "cartesian_positions_angstrom": [[-3.006, 1.209, -16.887], [-4.5, 3.07, -15.531], [-5.602, 0.869, -14.599], [-2.216, 3.739, -14.378], [-1.255, -0.475, -14.398], [-4.369, -3.37, -13.917], [-3.691, 5.332, -12.657], [-6.025, -1.3, -12.765], [-7.003, 2.91, -12.611], [-2.81, 1.24, -12.129], [-0.718, 0.66, -10.979], [-4.971, 0.379, -11.135], [-3.069, 7.395, -10.096], [-1.497, 4.403, -10.099], [-4.239, -1.201, -10.084], [-5.526, 4.705, -10.06], [-6.486, -3.288, -10.082], [-3.619, 3.185, -9.827], [-6.593, 0.855, -10.067], [-6.469, 1.752, -8.279], [-4.785, -0.909, -8.166], [-3.296, 1.976, -8.257], [-6.47, -3.734, -8.117], [-1.578, -0.907, -8.125], [-1.639, 4.645, -8.07], [-4.898, 4.651, -8.097], [-1.639, 2.76, -7.48], [-8.018, 2.792, -7.572], [-3.196, 0.098, -7.574], [-4.965, 2.751, -7.479], [-4.875, -2.758, -7.455], [-3.263, 5.622, -7.522], [-6.458, -0.084, -7.474], [-4.858, -2.792, -5.504], [-6.465, -0.014, -5.527], [-3.221, 0.025, -5.59], [-4.876, 2.794, -5.534], [0.024, -0.004, -5.58], [-1.624, 2.792, -5.52], [-3.242, 5.618, -5.541], [-6.475, -3.754, -4.903], [-1.628, 4.672, -4.906], [-4.82, -0.915, -4.898], [-6.492, 1.856, -4.889], [-1.608, -0.919, -4.922], [-3.247, 1.871, -4.894], [-4.851, 4.675, -4.904], [-6.478, -3.74, -2.929], [-1.619, 4.675, -2.929], [-4.858, -0.935, -2.929], [-6.478, 1.87, -2.929], [-1.619, -0.935, -2.929], [-3.239, 1.87, -2.929], [-4.858, 4.675, -2.929], [-4.858, -2.805, -2.296], [-6.478, 0.0, -2.296], [-3.239, 0.0, -2.296], [-4.858, 2.805, -2.296], [0.0, 0.0, -2.296], [-1.619, 2.805, -2.296], [-3.239, 5.61, -2.296], [-4.858, -2.805, -0.316], [-6.478, 0.0, -0.316], [-3.239, 0.0, -0.316], [-4.858, 2.805, -0.316], [0.0, 0.0, -0.316], [-1.619, 2.805, -0.316], [-3.239, 5.61, -0.316], [-6.478, -3.74, 0.316], [-1.619, 4.675, 0.316], [-4.858, -0.935, 0.316], [-6.478, 1.87, 0.316], [-1.619, -0.935, 0.316], [-3.239, 1.87, 0.316], [-4.858, 4.675, 0.316], [-6.478, -3.74, 2.296], [-1.619, 4.675, 2.296], [-4.858, -0.935, 2.296], [-6.478, 1.87, 2.296], [-1.619, -0.935, 2.296], [-3.239, 1.87, 2.296], [-4.858, 4.675, 2.296], [-4.858, -2.805, 2.929], [-6.478, 0.0, 2.929], [-3.239, 0.0, 2.929], [-4.858, 2.805, 2.929], [0.0, 0.0, 2.929], [-1.619, 2.805, 2.929], [-3.239, 5.61, 2.929], [-4.854, -2.739, 4.915], [-6.426, -0.021, 4.93], [-3.263, -0.018, 4.939], [-4.84, 2.801, 4.975], [0.024, -0.012, 4.93], [-1.629, 2.806, 4.955], [-3.205, 5.624, 4.94], [-6.432, -3.713, 5.472], [-1.556, 4.685, 5.518], [-4.856, -0.929, 5.73], [-6.455, 1.818, 5.526], [-1.637, -0.897, 5.431], [-3.22, 1.825, 5.56], [-4.888, 4.71, 5.454], [-4.823, 2.894, 7.718], [-0.298, -0.204, 7.611], [-4.91, -2.935, 8.398], [-3.104, -0.163, 8.355], [-1.575, 2.864, 7.841], [-4.847, -0.911, 7.721], [-6.512, 1.934, 7.566], [-6.524, -3.883, 7.453], [-3.217, 1.787, 7.647], [-4.768, 4.807, 7.468], [-1.624, 4.777, 7.572], [-3.208, 5.98, 7.523], [-6.475, 0.083, 8.409], [-4.303, 7.952, 10.225], [-5.995, 2.98, 10.982], [-1.707, 1.72, 11.029], [-6.708, 0.426, 10.325], [-4.969, -1.19, 11.19], [-2.722, 5.814, 11.016], [-7.383, 4.892, 12.21], [-3.562, 3.38, 11.527], [-5.109, -1.31, 15.532], [-2.7, 5.774, 13.644], [-5.899, -3.583, 14.593], [-3.51, 3.435, 14.031], [-7.007, 0.373, 14.966], [-4.186, 7.267, 15.041], [-6.932, 6.686, 18.088], [-2.73, 5.364, 18.354], [-6.429, 2.451, 18.243]]}}], "notes_on_the_results": {"notes": ["in cell 1 none of the contact's atoms is clear of the semiconductor's, so the Fermi level is the reacted layer's, which needn't be a metal", "at electron barriers under 0.37 eV the Fermi level is inside r²SCAN's own conduction band, whose electrons may hold the barrier up", "in its cell the two crystals have mixed, so the interface isn't abrupt: the barrier there is that of the mixed layer found, and not of the contact's own crystal and face, and the interface energy includes the heat of that reaction, as far as this thin cell and short search let it go", "the search could add or remove atoms at the chemical potentials given, as if from a reservoir, and the interface energy includes what that gained; had the two crystals been their only source, with pure elements left over, the same cells would give −1.98 J/m², or less if those elements reacted in turn", "in cell 1 the thin contact has sheared, changed its structure or lost its order, as most atoms in its middle have left its crystal's sites, and the interface energy includes what that gained"]}, "run_times": ["structure search with the learned potential PET-MAD, 2 runs (133 to 171 atoms): 383 to 789 s each on 16 vCPUs (AMD EPYC, Intel Xeon).", "r²SCAN relaxation in our DFT code (133 atoms): 216 s on 16 vCPUs (AMD EPYC).", "r²SCAN single point in our DFT code (133 atoms): 371 s on 16 vCPUs (AMD EPYC)."]}